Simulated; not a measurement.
{"formula": "Fr2VCl5F", "space_group": "I4mm", "property": "refractive index and optical absorption", "method": {"name": "r²SCAN+U+rVV10 by independent particles, moved to HSE06's gap, without excitons, local fields, phonons or spin–orbit coupling", "program": "dft", "known_error": "We have no test on magnets, and in our tests on 54 other crystals with direct gaps over 1.2 eV, it missed the refractive index measured below the gap by 3% on average."}, "notes": ["The onsets share the error of HSE06's gap. In our tests on 44 magnetic insulators of 3d metals, HSE06 missed the measured gap, mostly an edge of absorption, by 0.7 eV on average, and was usually too wide.", "The remaining notes are on the crystal's structure and ground state.", "Nearly all the compounds of Fr from which the hull is built are copies of like elements' compounds, so a missing competing phase is likelier than usual.", "In our tests on five chlorides and bromides, the gap in r²SCAN with a U was up to 1.5 eV too narrow. We have tested no fluoride, whose gap may be several eV too narrow.", "r²SCAN+U+rVV10 can choose the wrong magnetic order, or give one to a crystal that really has none.", "A U can give moments to a compound with one d electron that really has none, as it does the metal SrVO₃, and VO₂, whose ions really pair."], "caution": "Some of these results are doubtful; see the notes after them.", "values": {"refractive_index_at_long_wavelengths": 1.79, "electronic_permittivity": 3.19, "refractive_index_at_589_nm": 1.84, "birefringence_at_long_wavelengths": 0.009, "birefringence_at_589_nm": 0.006, "abbe_number": 18, "onset_of_direct_absorption_at_1_per_μm_eV": 3.31, "onset_above_band_gap_eV": 0.5, "onset_of_direct_absorption_at_10_per_μm_eV": 3.51, "direct_absorption_at_589_nm_per_μm": 0, "efficiency_of_an_ideal_solar_cell_0.5_μm_thick_by_direct_absorption_percent": 2.5}, "structure": {"cell": {"a": 7.276, "c": 10.082}, "sites": [["Fr", "4b", 0, 0.5, 0], ["V", "2a", 0, 0, 0.2485], ["Cl", "2a", 0, 0, 0.4775], ["Cl", "8c", 0.2281, 0.2281, 0.2494], ["F", "2a", 0, 0, 0.0728]], "relaxed_in": "r²SCAN+U+rVV10 (U = 1 eV on V)", "starting_structure": "a guess, made by putting other elements into another crystal's structure, with its cell estimated from like compounds, by learned potentials and a fit to DFT's volumes"}, "ground_state": {"method": "r²SCAN+U+rVV10", "program": "dft", "energy_above_hull_meV_per_atom": 1, "magnetic_order": "antiferromagnetic", "kind_of_order_is_decided_in_this_method": false}, "notes_on_the_results": {"notes": ["Every transition is moved up by 1.45 eV, which makes the least direct gap 2.80 eV, as in HSE06. That is also its band gap.", "The transition across r²SCAN+U+rVV10's least direct gap is forbidden or nearly so: its Kane energy 2|p|²/m is under 0.01 eV. No transition at that point up to 3.0 eV higher has a mean Kane energy of 1 eV.", "Direct absorption that is under 1 per μm, but can still matter in a thick piece, begins at the least direct gap of 2.80 eV.", "Some polarisation reaches 1 per μm at 3.26 eV, and at 3.46 eV all of them do, a spread of 0.20 eV. By axis, it is first reached at 3.45 eV across c and 3.26 eV along c.", "Up to 10 eV, the mean ε₂, smoothed by 0.1 eV, has 7 peaks, of which the lowest in energy and the most prominent are 0.77 at 3.5 eV, 1.5 at 4.1 eV, 2.1 at 5.5 eV and 2.7 at 7.3 eV.", "Sunlight (AM1.5G) offers 3.1 mA/cm² above the band gap of 2.80 eV, of which a film 500 nm thick on a mirror, with no reflection at its front, absorbs 1.1. With only the radiative loss of a perfect absorber with that gap, a film's efficiency would be 2.5%. That is as uncertain as the absorption near the edge.", "The shift exceeds the gap that it corrects, so the strength of the absorption near the edge is uncertain. Where that absorption is strong, the index is uncertain too, even at long wavelengths. In a magnet one shift for all transitions is crude, and those within an ion's own shell, which colour many such crystals, are missing.", "The order of its spins splits polarisations that the given structure makes alike, so the spread of the onsets is unsure, and the birefringence may owe something to that order.", "The remaining notes are on the crystal's structure and ground state.", "The magnetic order is undecided, since the lowest states are too close to rank with confidence. The spins lie 7.2 Å or more apart and hardly couple, so they would be paramagnetic at all but the lowest temperatures.", "The gap depends on the order: in r²SCAN+U+rVV10 and on the same k-points, another state, with a net moment of 1.0 μB per formula unit, has a gap that is 0.06 eV narrower."]}, "run_times": {"this_property": ["HSE06 single point with band energies (18 atoms, 8 k-points, bands at 3 k-points, spin-polarised): 28 s on 32 vCPUs (AMD EPYC).", "r²SCAN+U+rVV10 single point with independent-particle optics, 2 runs (18 atoms, 72 k-points, spin-polarised): 83 s (1 k-point for the optics, 39 empty bands) and 12 min (104 empty bands, k·p interpolation between the k-points) on 16 vCPUs (Intel Xeon).", "Together these used 3.9 vCPU-hours."]}}